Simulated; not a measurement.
{"formula": "W3MoSe8", "space_group": "P-6m2", "property": "spin–orbit splittings at the band edges", "method": {"name": "r²SCAN with spin–orbit coupling", "program": "dft", "known_error": "In our tests on 11 semiconductors with no atom heavier than tellurium, r²SCAN's split-off energies were typically 5% under the measured ones (in Carrier and Wei, arXiv:cond-mat/0403409), while its gaps are usually too narrow, and its spin splittings have had only one test against measurement (Sakano et al., arXiv:1205.3005)."}, "notes": ["The bands, and so the gap, were made self-consistent with spin–orbit coupling, with no atom moved.", "Coordinates of k are in the reciprocal axes of the conventional cell."], "caution": "The crystal's structure or ground state is in some doubt; see the notes after the results.", "structure": {"cell": {"a": 3.301, "c": 26.271}, "sites": [["W", "1a", 0, 0, 0], ["W", "2h", "1/3", "2/3", 0.2502], ["Mo", "1b", 0, 0, 0.5], ["Se", "2g", 0, 0, 0.1869], ["Se", "2g", 0, 0, 0.3136], ["Se", "2h", "1/3", "2/3", 0.0634], ["Se", "2h", "1/3", "2/3", 0.4369]], "relaxed_in": "r²SCAN+rVV10", "starting_structure": "an ordered model of a disordered alloy, made by putting other elements into a structure from the Materials Project or the Crystallography Open Database and relaxing it with the learned potential PET-OMat"}, "values": {"r²SCAN_gap_without_the_coupling_eV": 1.06, "r²SCAN_gap_with_the_coupling_eV": 0.99, "valence_top_at": "Γ", "conduction_bottom_at": "near k = (0.18, 0.18, 0)", "valence_spin_splitting_meV": 0, "valence_spin_splitting_coefficient_α_eV_Å": "under 0.05", "conduction_spin_splitting_meV": 33}, "ground_state": {"method": "r²SCAN+rVV10", "program": "dft", "energy_above_hull_meV_per_atom": 1, "magnetic_order": "none"}, "notes_on_the_results": {"notes": ["Without the coupling, the valence edge at Γ has three levels within 286 meV. With it, the second pair of levels there lies 208 meV lower than the first, and the third 309 meV lower. The closest fit to one threefold level has a split-off energy of 91 meV. That doesn't count as a value, since unrelated levels can fit an energy so far under their spread by chance.", "Without the coupling, the conduction edge isn't a threefold level that lies clear of the other bands, so it gets no split-off energy.", "Spins at the valence edge: the band's two branches lie within 1 meV of each other. Near Γ they have no splitting that is linear in k, or one with a coefficient under 0.05 eV Å.", "Spins at the conduction edge: the band's two branches lie 33 meV apart, with their spins along [0 0 1]. The edge is a valley away from the k-points at which time reversal makes them meet, so it has no linear coefficient.", "The remaining notes are on the crystal's structure and ground state.", "At its size, the gap in r²SCAN+rVV10 is typically 20 to 40% too narrow, by our tests, and can be under half the real one."]}, "run_times": {"this_property": ["r²SCAN single point, 2 runs (12 atoms): 10 s (49 k-points) and 24 s (242 k-points) on 4 vCPUs (AMD EPYC).", "r²SCAN single point with band energies, 2 runs (12 atoms, 49 k-points): 12 s (bands at 18 k-points) and 25 s (bands at 47 k-points) on 4 vCPUs (AMD EPYC).", "r²SCAN+SOC single point with band energies (12 atoms, 49 k-points, with a search for the band edges over many further k-points): 40 s on 16 vCPUs (AMD EPYC).", "Together these used 15 vCPU-minutes."]}}